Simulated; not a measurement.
{"formula": "SrRhNpO6", "space_group": "P-31c", "property": "band gap", "method": {"name": "HSE06, without phonons or spin–orbit coupling, but for the values that name the coupling", "program": "dft", "known_error": "In our three tests on gaps that end in an empty f level, HSE06 without spin–orbit coupling lay 0 to 1.1 eV above the measured optical gap."}, "notes": ["In our tests on eight semiconductors of Ru or Ir, HSE06's gaps were 0.3 eV wider than measured on average, and r²SCAN's were the nearer in six.", "The change that spin–orbit coupling makes to the gap is from HSE06 made self-consistent with it.", "The remaining notes are on the crystal's structure and ground state.", "The ground state's two gaps alone don't show whether spin–orbit coupling has inverted the bands."], "values": {"band_gap_eV": 1.86, "gap_type": "direct", "valence_top_at": "Γ", "conduction_bottom_at": "Γ", "least_direct_gap_eV": 1.86, "band_gap_with_spin_orbit_eV": 1.62, "least_direct_gap_with_spin_orbit_eV": 1.62}, "structure": {"cell": {"a": 5.224, "c": 11.218}, "sites": [["Sr", "2b", 0, 0, 0], ["Rh", "2c", "1/3", "2/3", 0.25], ["Np", "2d", "2/3", "1/3", 0.25], ["O", "12i", -0.0014, 0.3573, 0.6486]], "relaxed_in": "r²SCAN", "starting_structure": "a calculated one from the Alexandria database"}, "ground_state": {"method": "r²SCAN", "program": "dft", "energy_above_hull_meV_per_atom": 116, "band_gap_eV": 0.3, "band_gap_with_spin_orbit_eV": 0.18, "magnetic_order": "none"}, "run_times": {"this_property": ["HSE06 single point with band energies, 2 runs (18 atoms): 2.0 min (48 k-points, bands at 2 k-points) and 2.9 min (75 k-points, bands at 3 k-points) on 16 vCPUs (Intel Xeon).", "HSE06+SOC single point with band energies (18 atoms, 48 k-points, bands at 1 k-point): 5.4 min on 32 vCPUs (Intel Xeon).", "Together these used 4.2 vCPU-hours."]}}